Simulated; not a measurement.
{"formula": "La3Sb2As", "space_group": "Immm", "property": "optical response and colour of a metal", "method": {"name": "r²SCAN+rVV10", "program": "dft", "known_error": "In our tests on 21 metals, its reflectance near 633 nm missed the measured one by 4 percentage points in the median, but by 19 to 28 in copper, TiN and AuAl₂, and in an earlier test by 38 in VN."}, "notes": ["The spectrum is that of independent particles, without local fields or spin–orbit coupling. The free electrons' damping isn't calculated, but taken as 0.1 eV. The transitions between bands are smeared by 0.1 eV, and their lifetimes, which would smooth peaks and dips, are left out.", "A reflectance is a flat surface's at normal incidence, and the colour is that of its mirror reflection in daylight. They and ε are means over polarisations. The film is free-standing and has that mean ε, and the sunlight is AM1.5G. The sphere is far smaller than the wavelength, and a value for a range is a mean over photon energy. The dip is the lowest clear local minimum from 390 to 750 nm, and its place is only rough.", "r²SCAN+rVV10 misplaces the f levels of La, so the transitions from or to them are unreliable."], "caution": "Some of these results are doubtful; see the notes after them.", "structure": {"cell": {"a": 4.518, "b": 6.43, "c": 13.629}, "sites": [["La", "2a", 0, 0, 0], ["La", "4i", 0, 0, 0.3426], ["Sb", "4j", 0.5, 0, 0.1693], ["As", "2d", 0.5, 0, 0.5]], "relaxed_in": "r²SCAN+rVV10", "starting_structure": "a calculated one from the Alexandria database"}, "values": {"unscreened_plasma_energy_of_free_electrons_eV": null, "polarisation_of_plasmon_and_onset": "none, as they are those of the mean ε", "lowest_plasmon_eV": null, "interband_onset_eV": null, "reflectance_percent": {"450 nm": 37, "550 nm": 35, "633 nm": 35, "650 nm": 35}, "permittivity_at_633_nm": {"ε1": 8.5, "ε2": 8.9}, "dip_in_reflectance": {"wavelength_nm": 580, "reflectance_percent": 34}, "interband_ε2": {"0.5 eV": 7.9, "0.75 eV": 11, "1 eV": 11, "1.25 eV": 11, "1.5 eV": 11, "2 eV": 8.8, "3 eV": 11, "5 eV": 9.3}, "colour_CIELAB": {"L*": 66, "a*": 0, "b*": -2, "C*": 2}, "sunlight_absorbed_by_an_opaque_piece_percent": 63, "daylight_through_a_10_nm_film_percent": 42, "width_of_hyperbolic_range_eV": 0.0, "absorption_of_a_small_sphere_in_water_um2_per_um3": {"400 to 700 nm": 11, "700 to 1350 nm": 4.8}, "mean_interband_ε2_from_800_to_2500_nm": 11}, "ground_state": {"method": "r²SCAN+rVV10", "program": "dft", "energy_above_hull_meV_per_atom": 22, "magnetic_order": "none"}, "notes_on_the_results": {"notes": ["In this method it is a semimetal, whose few free carriers depend on how the Fermi level is smeared. Their plasma energy comes out about 0.9 eV (1.0 along a, 1.0 along b and 0.9 along c), which is too rough to count as a value, and the plasmon gets none either.", "Up to 8 eV, the mean ε₂ of the transitions between bands has local peaks of 11 at 0.8 eV, 12 at 3.8 eV and 9.6 at 5.2 eV. It is already over 1 at 0.3 eV, the lowest energy that is looked at, so no onset is given.", "Between 0.5 and 5 eV, a small sphere of it in water absorbs with its most prominent peak at 4.36 eV, where its cross-section for each volume is 47 μm² per μm³ and ε is 0.32 + 7.6i for the polarisation that absorbs most. The sphere's plasmon needs ε₁ near −3.5 and a small ε₂.", "From 5.35 eV to 5.52 eV, ε₁ is negative for one polarisation and positive for another, and that is the widest of several such stretches. But to count as hyperbolic it has to be larger in size than ε₂ in both, and no such range is 0.05 eV wide. Within that stretch it comes nearest at 5.45 eV, where ε is 0.42 + 9.5i along a, −0.36 + 9.2i along b and 0.33 + 9.8i along c.", "The remaining notes are on the crystal's structure and ground state.", "Spin–orbit coupling takes the ground state's density of states at the Fermi level from 0.07 to 0.09 per eV per atom."]}, "run_times": {"this_property": ["r²SCAN+rVV10 single point with independent-particle optics (6 atoms, 320 k-points, 160-point k-mesh for the optics, 130 bands, k·p interpolation between the k-points): 96 s on 4 vCPUs (AMD EPYC)."]}}